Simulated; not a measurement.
{"formula": "Cu3Au7", "space_group": "C2/m", "property": "orbital make-up of the electronic states", "method": {"name": "r²SCAN, with Löwdin's projections of the states", "program": "our DFT code", "known_error": "In our tests on 61 crystals, our DFT code and VASP agreed within 0.05 eV on a centre and 1 point on a share nine times in ten, but another choice of orbitals often changes a share by 10 to 60% of itself, and typically moves a centre by 0.1 eV, or by 0.3 for an early metal's d and 0.7 for a metal's p."}, "notes": ["Our DFT code projects the states on free atoms' orbitals, made orthogonal by Löwdin's method, and our own script averages over energy, so counts and shares are approximate.", "A shell's centre is the mean energy of the middle 80% of its filled states, over all its element's atoms, and its marks are the means around their 10% and 90% points. Its count includes its share of the bonds, so a formally empty shell has one too.", "Energies are from the Fermi level, and states are counted down to −12 eV. A shell may have gaps between its marks, so its centre is a mean and needn't be a level. Weight in a distant band can pull a mark far out, and the centre too.", "Densities of states are of both spins, and are converged to about 5%, except beside narrow peaks and in dips. Those at the Fermi level are averaged over about 0.1 eV, so beside a steep edge they take in its tail.", "These states are calculated without spin–orbit coupling, which would split Au 5d."], "caution": "Some of these results are doubtful; see the notes after them.", "structure": {"cell": {"a": 14.31, "b": 4.043, "c": 5.6, "beta": 102.3}, "sites": [["Cu", "2a", 0, 0, 0], ["Cu", "4i", 0.1995, 0, 0.6094], ["Au", "2c", 0, 0, 0.5], ["Au", "4i", 0.2033, 0, 0.119], ["Au", "4i", 0.3907, 0, 0.6741], ["Au", "4i", 0.4048, 0, 0.1813]], "relaxed_in": "r²SCAN", "starting_structure": "a calculated one from the Alexandria database"}, "values": {"filled_shells": {"Cu 3d": {"electrons_per_atom": 9.8, "centre_eV": -2.35, "lower_mark_eV": -4.2, "upper_mark_eV": -1.7}, "Au 5d": {"electrons_per_atom": 9.8, "centre_eV": -4.62, "lower_mark_eV": -6.5, "upper_mark_eV": -2.3}}, "states_at_the_fermi_level_per_eV_per_atom": 0.27, "mean_states_per_eV_per_atom_in_ranges_from_the_fermi_level": {"−1.5 to 0 eV": 0.3, "−0.3 to 0 eV": 0.26, "0 to 0.3 eV": 0.27, "0 to 1.5 eV": 0.26}, "shares_at_the_fermi_level_percent": {"Au 5d": 23, "Cu 3d": 10, "the rest": 67}, "states_at_the_fermi_level_per_eV_per_atom_of_its_element": {"Cu 3d": 0.093, "Au 5d": 0.09}}, "ground_state": {"method": "r²SCAN", "program": "our DFT code", "energy_above_hull_meV_per_atom": 19, "magnetic_order": "none"}, "notes_on_the_results": {"notes": ["Within 1.5 eV of the Fermi level the density of states, per eV and atom and averaged over about 0.1 eV, is highest (0.46) at the lower end of that range. Within 1.5 eV of the Fermi level it is lowest (0.25) at −0.25 eV.", "The rest of the states lies in shells that aren't named, such as most elements' outer s, or in no orbital, as between the atoms. At the Fermi level it is so large that the named shells are a poor description. Most metals' empty p shells aren't projected on, so their neighbours' counts and shares take in part of that weight."]}, "run_times": {"this_property": ["Our DFT code, r²SCAN single point with density of states (10 atoms, 567 k-points, 3,468-point k-mesh for the density of states): 1.8 min on 16 vCPUs (AMD EPYC)."]}}